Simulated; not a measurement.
{"formula": "Cs2NaAu3(CN)6", "space_group": "P6_3/mmc", "property": "Mössbauer parameters", "of": {"nucleus": "197Au"}, "method": {"name": "r²SCAN", "program": "dft", "known_error": "Those of linear gold(I) were 11 to 38% too small, and those of square-planar gold(III) up to 1.9 mm/s off, most of all where the measured one is near zero."}, "notes": ["Spin–orbit coupling is left out, which can move the gradients at and beside Au. In our tests it moved some heavy elements' by next to nothing, and Bi's in Bi₂Se₃ by over half.", "The line was fitted to shifts from −1.47 to +2.45 mm/s, so one outside that range may be further off.", "The remaining notes are on the crystal's structure and ground state.", "The gap in r²SCAN is typically 20 to 30% too narrow, by our tests.", "With spin–orbit coupling a gap in r²SCAN is usually too narrow, so it needn't be nearer the real one than the gap without."], "caution": "The crystal's structure or ground state is in some doubt; see the notes after the results.", "values": {"sites": {"Au": {"isomer_shift_mm_per_s": null, "quadrupole_splitting_mm_per_s": -9.62, "Vzz_1e21_V_per_m2": -90.5, "asymmetry": 0.09, "Vzz_axis": "along c (towards a neighbouring C)"}}}, "structure": {"cell": {"a": 6.981, "c": 18.354}, "sites": [["Cs", "4f", "1/3", "2/3", 0.0594], ["Na", "2a", 0, 0, 0], ["Au", "6h", 0.8288, 0.6576, 0.25], ["C", "12k", 0.1685, 0.337, 0.6424], ["N", "12k", 0.1644, 0.3288, 0.5792]], "relaxed_in": "r²SCAN", "starting_structure": "a calculated one from the Materials Project"}, "ground_state": {"method": "r²SCAN", "program": "dft", "energy_above_hull_meV_per_atom": 104, "magnetic_order": "none"}, "notes_on_the_results": {"notes": ["The parameters are for atoms at rest. Velocities are for the γ ray of 77.3 keV. The splitting has the sign of eQVzz, for the ground level's tabulated quadrupole moment Q of +547 mb (Stone, IAEA, INDC(NDS)-0833, 2021).", "At Au the isomer shift comes out as +4.26 mm/s.", "By Löwdin's projections in the DFT code, Au's d orbitals hold 9.50 electrons, and dxy + dx²−y² − (dxz + dyz)/2 − dz² is +0.38, with z along the axis of Vzz. These counts move charge from anions to cations, so they compare only between sites with like neighbours, and to about 0.03 electron. A positive imbalance makes Vzz more positive, but uneven p orbitals, which aren't counted, often outweigh it.", "The isomer shift is against a source in Pt, from the density at the nucleus by a straight line that is fitted to the measured shifts of 12 sites. It misses those by nearly a fifth of their range, so the shift isn't given as a value.", "The remaining notes are on the crystal's structure and ground state.", "The ground state's band edges weren't searched for again with spin–orbit coupling, so its gap with that may be too wide."]}, "run_times": {"this_property": ["r²SCAN single point with electric field gradients (36 atoms, 54 k-points): 57 s on 4 vCPUs (Intel Xeon).", "r²SCAN single point (36 atoms, 54 k-points): 19 s on 16 vCPUs (AMD EPYC).", "Together these used 8.9 vCPU-minutes."]}}